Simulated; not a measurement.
{"formula": "AgTaP2O6(P2O7)", "space_group": "P2_12_12_1", "property": "spin–orbit splittings at the band edges", "method": {"name": "r²SCAN with spin–orbit coupling", "program": "dft", "known_error": "In our tests on 11 semiconductors with no atom heavier than tellurium, r²SCAN's split-off energies were typically 5% under the measured ones (in Carrier and Wei, arXiv:cond-mat/0403409), while its gaps are usually too narrow, and its spin splittings have had only one test against measurement (Sakano et al., arXiv:1205.3005)."}, "notes": ["The bands, and so the gap, were made self-consistent with spin–orbit coupling, with no atom moved.", "Coordinates of k are in the reciprocal axes of the conventional cell.", "The remaining notes are on the crystal's structure and ground state.", "r²SCAN puts Cu's and Ag's filled d levels too high, so such a compound's gap is typically 0.8 to 1.5 eV too narrow, and can close.", "With spin–orbit coupling a gap in r²SCAN is usually too narrow, so it needn't be nearer the real one than the gap without."], "caution": "Some of these results are doubtful; see the notes after them.", "structure": {"cell": {"a": 7.098, "b": 8.304, "c": 17.458}, "sites": [["Ag", "4a", 0.2084, 0.2131, 0.4794], ["Ta", "4a", 0.2293, 0.777, 0.7144], ["P", "4a", 0.0651, 0.808, 0.4249], ["P", "4a", 0.0866, 0.3975, 0.9246], ["P", "4a", 0.0993, 0.4002, 0.6611], ["P", "4a", 0.0995, 0.8465, 0.1711], ["O", "4a", 0.0066, 0.2805, 0.9893], ["O", "4a", 0.0147, 0.8413, 0.6476], ["O", "4a", 0.0733, 0.5694, 0.9426], ["O", "4a", 0.0766, 0.3008, 0.2818], ["O", "4a", 0.0708, 0.8527, 0.0878], ["O", "4a", 0.0825, 0.8274, 0.8043], ["O", "4a", 0.1063, 0.2673, 0.1239], ["O", "4a", 0.1073, 0.4109, 0.5775], ["O", "4a", 0.1301, 0.5595, 0.7053], ["O", "4a", 0.1593, 0.9622, 0.4118], ["O", "4a", 0.1749, 0.0024, 0.2085], ["O", "4a", 0.1995, 0.6556, 0.4149], ["O", "4a", 0.2426, 0.7118, 0.1989]], "relaxed_in": "r²SCAN", "starting_structure": "a measured one from the Crystallography Open Database"}, "values": {"r²SCAN_gap_without_the_coupling_eV": 2.36, "r²SCAN_gap_with_the_coupling_eV": 2.18, "valence_top_at": "near k = (0, 0.08, 0)", "conduction_bottom_at": "near k = (0, 0.08, 0)", "valence_spin_splitting_meV": 3, "valence_spin_splitting_coefficient_α_eV_Å": "under 0.05", "conduction_spin_splitting_meV": 20, "conduction_spin_splitting_coefficient_α_eV_Å": 0.16}, "ground_state": {"method": "r²SCAN", "program": "dft", "energy_above_hull_meV_per_atom": 0, "magnetic_order": "none"}, "notes_on_the_results": {"notes": ["Without the coupling, the conduction edge at Γ has three levels within 82 meV. With it, the second pair of levels there lies 35 meV higher than the first, and the third 128 meV higher. The closest fit to one threefold level has a split-off energy of 88 meV, with the reverse of the coupling's sign in p orbitals. That doesn't count as a value, since without the coupling another level lies only 26 meV beyond them, and may be among those pairs.", "Without the coupling, the valence edge isn't a threefold level that lies clear of the other bands, so it gets no split-off energy.", "Spins at the valence edge: the band's two branches lie 2.6 meV apart. The edge lies 0.060 Å⁻¹ from Γ, where time reversal makes them meet, and under 1 meV higher than the band there. Near Γ they have no splitting that is linear in k, or one with a coefficient under 0.05 eV Å. The fit gives about 0.023, which is too small to be resolved here.", "Spins at the conduction edge: the band's two branches lie 20 meV apart. The edge lies 0.063 Å⁻¹ from Γ, where time reversal makes them meet, and 4.2 meV lower than the band there. Near Γ they part by 2αk, with a linear coefficient α of 0.16 eV Å along [0 1 0], 0.09 along [1 0 0], and next to nothing at right angles to both. The spins point towards the point or away from it, in a radial pattern. Their component along any one axis makes up at most 81% of their squared length, with each direction of k weighted by its splitting squared. But the spin–orbit field that splits the branches keeps less to one axis than the spins do, since they follow it more fully along some axes than along others. The field's share, which is the largest α² over the sum of α² along α's three principal axes, is 77%, and counts as the overall share. Rashba's pattern makes up 0% of the spins' squared length, with the same weights.", "The remaining notes are on the crystal's structure and ground state.", "The ground state's band edges weren't searched for again with spin–orbit coupling, so its gap with that may be too wide."]}, "run_times": {"this_property": ["r²SCAN+SOC single point with band energies (76 atoms, 12 k-points, with a search for the band edges over many further k-points): 17 min on 16 vCPUs (AMD EPYC)."]}}